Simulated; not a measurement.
{"material": "amorphous SiO₂/largely crystalline HfO₂ with an oxide layer of 75% Y and 25% Mg", "family": "dipole layers between amorphous silica and largely crystalline hafnia", "design": {"dopant": "Mg", "codopant": "Y", "share": 75}, "added_cations_1e14_per_cm2": {"Mg": 1.81, "Y": 5.44}, "method": "Learned potentials made this structure. NEP89 quenched the two films, and PET-MAD relaxed them, and then, with every mass set to 25 u, melted the middle of the stack at 5000 K, held it at 3200 K for 4.5 ps, cooled it to 1400 K in 9 ps and then to 100 K, and relaxed it. r²SCAN at 500 eV (PAW, Γ point, dipole correction) then relaxed it for up to 12 steps, towards 0.12 eV/Å. Atoms tagged 0 stayed where the potentials put them, and those tagged 2 moved as one body. The undoped stacks' and crystalline oxides' values were calculated beforehand in the DFT code, with the same PAW files. A threshold shift is the vacuum step of a blank, which is the same stack with a layer of HfO₂, less this stack's.", "check_against_measurements": "This method missed its check: for six elements, differences between mean shifts were 0.32 V off, where 0.25 was allowed and predicting no change gives 0.44. That supports a large change's direction, and not its size. The other quantities are unchecked. Measured with Y alone, in other stacks: −0.14 V for 0.1 nm of its oxide, and −0.22 V for 0.7 nm (Zheng et al., IEEE Transactions on Electron Devices, 2022).", "limits": "There is no silicon channel, gate metal or fixed charge, and the layer was put at the interface by hand. The potentials have no explicit long-range electrostatics. PET-MAD's energies favour large dipoles more than r²SCAN's do, so it probably exaggerates differences between layers. The slab's free faces can set its gap. The melt's height is fixed by an assumed volume for each oxide, which the added thickness mostly repeats.", "note": "This is one small glass. Its step scatters from glass to glass by 0.6 to 1.2 V, depending on the layer, so only the mean of many is a prediction. A state's shares are as the DFT code divides it among the atoms, and another division would give other shares.", "zero_of_the_shifts": "The blank only adds HfO₂ to HfO₂, which should shift nothing, yet its vacuum step lies 0.26 ± 0.05 V from that of the stack with no layer, for an unknown cause. So the zero of these shifts is unsure by about that much, and those from the blank were mostly more negative than the measured ones.", "threshold_shift_of_all_cells_V": {"mean": -0.417, "standard_error": 0.074, "cells": 127, "mean_from_the_stack_with_no_layer": -0.151}, "r2SCAN": {"vacuum_step_hafnia_less_silica_eV": -2.868, "slab_gap_eV": 3.107, "highest_filled_state_shares": {"O": 0.93, "Si": 0.01, "Hf": 0.0, "Mg": 0.0, "Y": 0.06}, "lowest_empty_state_shares": {"O": 0.41, "Si": 0.0, "Hf": 0.58, "Mg": 0.0, "Y": 0.0}, "threshold_shift_V": 1.723, "largest_force_left_eV_per_angstrom": 0.08, "dopants": {"Mg": {"effective_coordination_number": 4.08, "oxygen_bond_angstrom": 2.025, "share_of_its_oxygens_on_Si": 0.75, "share_of_its_oxygens_on_Hf": 0.38}, "Y": {"effective_coordination_number": 4.94, "oxygen_bond_angstrom": 2.245, "share_of_its_oxygens_on_Si": 0.5, "share_of_its_oxygens_on_Hf": 0.54}}, "Si_O_Si_bridges": 39, "oxygens_on_one_Si": 17, "O_O_bonds": 0}, "structure_from_the_learned_potentials": {"cell_angstrom": [10.5, 10.5, 29.0], "elements": "O O O O O O O O O Si O O Si Si O Si Si Si O O O O O O O Si O O O O O Si O O O O O O O O O O Si Si Si O Si O O O Si O O O Si Si O O Si Si Si O Si O Si Si O O Si O Si Si O Hf O O Hf Hf Hf O O Hf Hf O O O O Hf O O O O Hf Hf Hf Hf Hf O O O O Hf Hf O O O Hf O Hf O O O Hf Hf O O Hf O O Hf O Hf O O O Hf Hf O O O O O O Hf O O O O O O O O O O Mg Y O O O Y Y O Y O Y O O O Mg O O Y O", "tags": "0110111011010100010100100010011100100001110011011111110100010000010011112111221212211112112211111122211222221222112122222212122111112212221211111111111111111111111", "positions_angstrom": [[2.528, 2.356, 7.918], [0.452, 8.118, 11.354], [1.617, 3.497, 14.488], [9.384, 2.866, 5.645], [3.273, 2.71, 16.431], [2.453, 5.752, 10.748], [7.492, 4.484, 15.77], [5.701, 1.542, 8.303], [5.988, 2.119, 11.009], [2.956, 7.034, 9.821], [9.777, 0.232, 5.915], [10.288, 4.586, 12.658], [1.121, 2.605, 8.692], [0.133, 3.306, 13.466], [4.651, 5.591, 5.375], [5.046, 5.304, 8.53], [5.757, 1.38, 6.69], [8.82, 10.236, 9.727], [10.267, 6.33, 7.731], [3.382, 8.897, 16.176], [6.161, 8.542, 8.033], [0.676, 4.146, 8.535], [1.814, 10.488, 11.605], [8.3, 8.687, 6.363], [2.06, 7.514, 8.516], [2.782, 2.344, 6.299], [3.017, 8.28, 10.873], [6.246, 7.569, 5.59], [6.214, 5.723, 7.498], [3.327, 5.361, 15.888], [9.855, 0.261, 10.843], [3.209, 5.148, 12.097], [2.756, 3.814, 5.611], [6.211, 10.37, 6.216], [7.834, 1.014, 9.542], [10.495, 1.789, 7.85], [9.468, 9.701, 8.369], [2.093, 6.323, 6.206], [4.251, 1.66, 6.077], [5.575, 10.163, 10.048], [1.156, 2.125, 10.21], [7.912, 8.947, 10.146], [6.706, 8.83, 6.536], [8.045, 3.649, 6.232], [1.789, 8.85, 11.787], [6.905, 3.325, 13.294], [3.29, 5.213, 6.194], [5.855, 7.812, 10.951], [3.583, 7.911, 19.808], [4.413, 6.673, 9.225], [2.77, 2.262, 14.97], [5.73, 4.38, 9.607], [5.496, 2.946, 17.67], [4.736, 5.709, 12.083], [1.117, 7.121, 7.245], [7.638, 3.21, 14.717], [1.428, 1.684, 5.65], [7.371, 4.934, 5.403], [9.78, 4.975, 8.497], [0.669, 1.064, 11.316], [6.162, 5.963, 5.892], [6.855, 2.518, 6.255], [9.676, 9.382, 6.799], [8.59, 4.231, 7.672], [10.389, 1.69, 6.219], [6.316, 8.755, 9.73], [3.717, 4.89, 7.724], [0.492, 8.458, 6.553], [5.924, 6.817, 12.247], [9.13, 5.152, 9.975], [6.204, 1.126, 9.773], [1.988, 5.268, 14.924], [3.565, 9.011, 23.625], [3.722, 4.204, 17.723], [8.802, 2.896, 17.812], [3.438, 2.701, 19.218], [1.816, 2.61, 23.194], [1.817, 7.859, 23.192], [10.497, 4.102, 18.354], [7.068, 6.57, 23.561], [0.804, 2.417, 17.553], [3.565, 5.195, 22.094], [5.316, 7.858, 23.193], [1.927, 0.127, 17.972], [7.291, 1.839, 15.548], [9.252, 7.259, 13.841], [7.025, 5.353, 19.834], [0.07, 10.446, 22.094], [1.588, 8.069, 18.321], [1.843, 4.978, 18.185], [0.064, 3.761, 23.618], [5.315, 9.326, 21.805], [1.748, 1.584, 19.387], [5.289, 1.562, 19.388], [5.307, 6.79, 19.462], [1.846, 9.536, 15.15], [7.111, 4.155, 18.031], [9.252, 8.117, 18.357], [0.067, 6.571, 23.561], [3.568, 1.321, 23.567], [1.817, 4.075, 21.803], [0.15, 9.496, 18.168], [3.535, 9.34, 18.306], [8.819, 9.33, 21.801], [1.818, 1.348, 21.613], [8.82, 6.6, 21.607], [8.816, 2.608, 23.187], [0.067, 9.013, 23.618], [8.7, 1.562, 19.513], [7.064, 3.759, 23.614], [5.313, 1.346, 21.607], [7.068, 1.32, 23.558], [8.644, 6.674, 19.551], [2.012, 6.531, 19.534], [5.316, 6.598, 21.609], [7.202, 7.753, 16.347], [5.315, 2.609, 23.188], [8.816, 4.078, 21.8], [8.822, 1.35, 21.605], [0.066, 5.194, 22.092], [1.819, 6.597, 21.609], [7.067, 10.443, 22.092], [0.072, 0.157, 19.905], [3.566, 3.762, 23.62], [7.02, 7.884, 19.696], [7.065, 5.195, 22.092], [3.566, 10.444, 22.098], [0.067, 5.702, 19.931], [8.9, 0.277, 17.889], [2.41, 5.778, 13.445], [7.045, 0.253, 19.895], [3.61, 0.216, 19.933], [1.819, 9.323, 21.801], [8.818, 7.861, 23.189], [7.034, 2.757, 19.604], [3.566, 6.57, 23.564], [0.067, 1.32, 23.564], [5.314, 4.076, 21.798], [5.384, 5.507, 17.748], [7.067, 9.011, 23.618], [5.711, 7.423, 13.728], [1.74, 1.011, 14.983], [8.871, 5.411, 17.957], [0.083, 9.687, 16.132], [4.965, 2.609, 12.624], [9.582, 6.581, 11.913], [4.208, 1.858, 14.33], [3.71, 5.374, 19.859], [0.622, 5.681, 15.632], [7.119, 9.237, 17.97], [5.164, 7.178, 15.77], [0.017, 2.83, 19.898], [8.91, 6.498, 15.635], [0.325, 1.912, 12.678], [7.3, 4.092, 10.943], [2.042, 8.742, 13.42], [7.322, 5.995, 12.002], [5.182, 0.298, 17.761], [5.311, 1.673, 16.131], [3.327, 3.574, 12.249], [5.136, 8.128, 17.899], [9.768, 1.464, 16.238], [9.4, 2.989, 14.575]]}, "structure_after_r2SCAN": {"cell_angstrom": [10.5, 10.5, 29.0], "elements": "O O O O O O O O O Si O O Si Si O Si Si Si O O O O O O O Si O O O O O Si O O O O O O O O O O Si Si Si O Si O O O Si O O O Si Si O O Si Si Si O Si O Si Si O O Si O Si Si O Hf O O Hf Hf Hf O O Hf Hf O O O O Hf O O O O Hf Hf Hf Hf Hf O O O O Hf Hf O O O Hf O Hf O O O Hf Hf O O Hf O O Hf O Hf O O O Hf Hf O O O O O O Hf O O O O O O O O O O Mg Y O O O Y Y O Y O Y O O O Mg O O Y O", "tags": "0110111011010100010100100010011100100001110011011111110100010000010011112111221212211112112211111122211222221222112122222212122111112212221211111111111111111111111", "positions_angstrom": [[2.528, 2.356, 7.918], [0.486, 8.13, 11.114], [1.636, 3.39, 14.295], [9.384, 2.866, 5.645], [3.294, 2.538, 16.162], [2.483, 5.772, 10.692], [7.42, 4.336, 15.527], [5.701, 1.542, 8.303], [6.006, 2.099, 10.933], [2.992, 7.042, 9.761], [9.777, 0.232, 5.915], [10.303, 4.571, 12.518], [1.121, 2.605, 8.692], [0.138, 3.286, 13.313], [4.651, 5.591, 5.375], [5.046, 5.304, 8.53], [5.757, 1.38, 6.69], [8.819, 10.204, 9.72], [10.267, 6.33, 7.731], [3.457, 8.67, 15.877], [6.161, 8.542, 8.033], [0.676, 4.146, 8.535], [1.836, 10.475, 11.51], [8.3, 8.687, 6.363], [2.06, 7.514, 8.516], [2.782, 2.344, 6.299], [3.097, 8.309, 10.773], [6.246, 7.569, 5.59], [6.214, 5.723, 7.498], [3.355, 5.197, 15.687], [9.841, 0.226, 10.845], [3.212, 5.142, 12.025], [2.756, 3.814, 5.611], [6.211, 10.37, 6.216], [7.84, 0.977, 9.513], [10.495, 1.789, 7.85], [9.468, 9.701, 8.369], [2.093, 6.323, 6.206], [4.251, 1.66, 6.077], [5.594, 10.126, 10.049], [1.133, 2.138, 10.212], [7.924, 8.917, 10.152], [6.706, 8.83, 6.536], [8.045, 3.649, 6.232], [1.812, 8.835, 11.608], [6.922, 3.281, 13.082], [3.29, 5.213, 6.194], [5.886, 7.73, 10.86], [3.642, 7.664, 19.444], [4.441, 6.691, 9.175], [2.791, 2.122, 14.7], [5.704, 4.399, 9.637], [5.555, 2.732, 17.333], [4.74, 5.697, 12.111], [1.117, 7.121, 7.245], [7.655, 3.091, 14.481], [1.428, 1.684, 5.65], [7.371, 4.934, 5.403], [9.78, 4.975, 8.497], [0.666, 1.026, 11.26], [6.162, 5.963, 5.892], [6.855, 2.518, 6.255], [9.676, 9.382, 6.799], [8.59, 4.231, 7.672], [10.389, 1.69, 6.219], [6.335, 8.729, 9.695], [3.717, 4.89, 7.724], [0.492, 8.458, 6.553], [5.97, 6.775, 12.16], [9.134, 5.151, 9.963], [6.215, 1.082, 9.736], [1.981, 5.103, 14.787], [3.648, 8.788, 23.225], [3.821, 4.001, 17.442], [8.85, 2.697, 17.423], [3.515, 2.459, 18.896], [1.899, 2.388, 22.794], [1.899, 7.637, 22.792], [10.56, 3.916, 17.889], [7.15, 6.348, 23.161], [0.83, 2.173, 17.157], [3.648, 4.973, 21.694], [5.399, 7.636, 22.793], [2.003, -0.087, 17.568], [7.348, 1.671, 15.228], [9.478, 7.28, 13.699], [7.108, 5.142, 19.476], [0.152, 10.223, 21.694], [1.637, 7.865, 17.979], [1.931, 4.701, 17.89], [0.146, 3.538, 23.218], [5.398, 9.103, 21.405], [1.788, 1.4, 18.96], [5.363, 1.334, 19.007], [5.396, 6.589, 19.1], [1.92, 9.41, 14.915], [7.168, 3.95, 17.675], [9.329, 7.92, 17.995], [0.15, 6.349, 23.161], [3.65, 1.098, 23.167], [1.899, 3.852, 21.403], [0.205, 9.303, 17.793], [3.59, 9.11, 17.968], [8.901, 9.107, 21.401], [1.901, 1.126, 21.213], [8.902, 6.378, 21.207], [8.899, 2.386, 22.787], [0.15, 8.79, 23.219], [8.778, 1.381, 19.117], [7.146, 3.537, 23.214], [5.396, 1.124, 21.207], [7.15, 1.097, 23.158], [8.721, 6.464, 19.161], [2.073, 6.303, 19.148], [5.399, 6.375, 21.209], [7.261, 7.506, 16.094], [5.397, 2.387, 22.788], [8.898, 3.855, 21.4], [8.904, 1.127, 21.205], [0.148, 4.972, 21.692], [1.901, 6.374, 21.209], [7.149, 10.22, 21.692], [0.157, -0.04, 19.52], [3.649, 3.54, 23.22], [7.105, 7.674, 19.342], [7.148, 4.972, 21.692], [3.649, 10.222, 21.698], [0.129, 5.495, 19.533], [8.963, 0.086, 17.518], [2.355, 5.735, 13.352], [7.129, 0.038, 19.517], [3.705, -0.024, 19.555], [1.902, 9.101, 21.401], [8.9, 7.639, 22.789], [7.108, 2.54, 19.245], [3.649, 6.347, 23.164], [0.149, 1.098, 23.164], [5.396, 3.853, 21.398], [5.464, 5.316, 17.416], [7.149, 8.788, 23.218], [5.816, 7.478, 13.591], [1.768, 0.873, 14.693], [8.917, 5.212, 17.581], [0.113, 9.512, 15.786], [4.951, 2.594, 12.444], [9.626, 6.613, 11.75], [4.225, 1.708, 14.058], [3.798, 5.148, 19.489], [0.608, 5.383, 15.569], [7.199, 9.044, 17.622], [5.186, 6.99, 15.521], [0.089, 2.655, 19.48], [8.93, 6.32, 15.34], [0.293, 1.847, 12.622], [7.339, 4.051, 10.863], [2.064, 8.616, 13.214], [7.365, 5.945, 11.974], [5.262, 0.092, 17.379], [5.375, 1.452, 15.785], [3.311, 3.565, 12.15], [5.22, 7.956, 17.59], [9.78, 1.23, 15.82], [9.396, 2.989, 14.405]]}, "run_times": ["melt and quench of 2 cells with the learned potential PET-MAD, 64 runs (163 atoms): 2,088 to 6,359 s each on 4 vCPUs (AMD EPYC, Intel Xeon).", "r²SCAN relaxation, 127 runs (163 atoms): 118 to 863 s each on 16 vCPUs (AMD EPYC, Intel Xeon).", "HSE06 single point, 4 runs (163 atoms): 732 to 803 s each on 16 vCPUs (AMD EPYC, Intel Xeon)."]}